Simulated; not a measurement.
{"formula": "Na3NiSiO4(CO3)", "space_group": "P2_1/m", "property": "orbital make-up of the electronic states", "method": {"name": "r²SCAN+U (U = 2.4 eV on Ni), with Löwdin's projections of the states", "program": "our DFT code", "known_error": "In our tests on eleven compounds of Cr to Ni, VASP's U, which acts on other orbitals than our DFT code's, gave the d states 1 to 9 points more of the valence edge, in one made the lowest empty state another band's, and moved the d states' centre up by up to 0.4 eV and the anion's p down by up to 0.6 in the five where those were compared, while another choice of orbitals often changes a share by 10 to 60% of itself."}, "notes": ["Our DFT code projects the states on free atoms' orbitals, made orthogonal by Löwdin's method, and our own script averages over energy, so counts and shares are approximate.", "A shell's centre is the mean energy of the middle 80% of its filled states, over all its element's atoms, and its marks are the means around their 10% and 90% points. Its count includes its share of the bonds, so a formally empty shell has one too.", "What a shell has below the lowest energy that is counted, as in the 2s bands of N, O and F, is left out, so its count can be short.", "Energies are from the valence-band top, and states are counted down to −12 eV. A shell may have gaps between its marks, so its centre is a mean and needn't be a level. Weight in a distant band can pull a mark far out, and the centre too.", "The U lowers the filled states of the shell that it acts on and raises the empty ones, so these figures depend on its size.", "The shares of the highest filled and the lowest empty state are means over any states that are degenerate with them. Those within 0.3 eV can differ, since a flatter band nearby can outweigh that state.", "The rest of the states lies in shells that aren't named, such as most elements' outer s, or in no orbital, as between the atoms. Most metals' empty p shells aren't projected on, so their neighbours' counts and shares take in part of that weight.", "The remaining notes are on the crystal's structure and ground state.", "In our tests on oxides, the gap in r²SCAN with a U missed measured ones by 0.5 eV on average, and was about as often too wide as too narrow.", "r²SCAN+U can choose the wrong magnetic order, or give one to a crystal that really has none."], "caution": "The crystal's structure or ground state is in some doubt; see the notes after the results.", "values": {"filled_shells": {"Ni 3d": {"electrons_per_atom": 8.0, "centre_eV": -3.24, "lower_mark_eV": -5.4, "upper_mark_eV": -1.1}, "Si 3p": {"electrons_per_atom": 0.9, "centre_eV": -3.79, "lower_mark_eV": -5.3, "upper_mark_eV": -1.8}, "C 2p": {"electrons_per_atom": 1.4, "centre_eV": -6.5, "lower_mark_eV": -7.0, "upper_mark_eV": -5.3}, "O 2p": {"electrons_per_atom": 5.0, "centre_eV": -2.88, "lower_mark_eV": -6.7, "upper_mark_eV": -0.6}}, "shares_within_0.3_eV_of_the_valence_band_top_percent": {"O 2p": 87, "Ni 3d": 11, "the rest": 2}, "shares_within_0.3_eV_of_the_conduction_band_bottom_percent": {"O 2p": 52, "Ni 3d": 39, "Si 3p": 2, "the rest": 6}, "shares_of_the_highest_filled_state_percent": {"O 2p": 91, "Ni 3d": 8, "the rest": 1}, "shares_of_the_lowest_empty_state_percent": {"O 2p": 47, "Ni 3d": 42, "Si 3p": 3, "the rest": 8}, "other_spins_edge_below_the_valence_band_top_eV": 0.03, "other_spins_edge_above_the_conduction_band_bottom_eV": 2.03, "top_and_bottom_have_opposite_spins": false}, "structure": {"cell": {"a": 5.106, "b": 6.315, "c": 9.022, "beta": 90.93}, "sites": [["Na", "2e", 0.2252, 0.25, 0.0936], ["Na", "4f", 0.2511, 0.5078, 0.7331], ["Ni", "2e", 0.7799, 0.25, 0.6526], ["Si", "2e", 0.3052, 0.25, 0.4308], ["C", "2e", 0.7145, 0.25, 0.9409], ["O", "2e", 0.1472, 0.25, 0.5815], ["O", "2e", 0.4856, 0.25, 0.8839], ["O", "2e", 0.6243, 0.25, 0.4646], ["O", "2e", 0.7573, 0.25, 0.0809], ["O", "2e", 0.9173, 0.25, 0.8545], ["O", "4f", 0.2454, 0.0496, 0.3184]], "relaxed_in": "r²SCAN+U (U = 2.4 eV on Ni)", "starting_structure": "a calculated one from the Materials Project"}, "ground_state": {"method": "r²SCAN+U", "program": "our DFT code", "energy_above_hull_meV_per_atom": 40, "magnetic_order": "ferromagnetic", "kind_of_order_is_decided_in_this_method": false}, "notes_on_the_results": {"notes": ["The remaining notes are on the crystal's structure and ground state.", "The magnetic order is undecided, since the lowest states are too close to rank with confidence.", "The electrons with a U may settle in several states, and this is the lowest that a search found in this cell."]}, "run_times": {"this_property": ["Our DFT code, r²SCAN+U single point with density of states (26 atoms, 120 k-points, 594-point k-mesh for the density of states, spin-polarised): 2.2 min on 16 vCPUs (Intel Xeon)."]}}